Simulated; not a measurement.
{"formula": "Na2CuP2O7", "space_group": "P2_1/c", "property": "orbital make-up of the electronic states", "method": {"name": "r²SCAN+U (U = 3 eV on Cu), with Löwdin's projections of the states", "program": "our DFT code", "known_error": "In our tests on eleven compounds of Cr to Ni, VASP's U, which acts on other orbitals than our DFT code's, gave the d states 1 to 9 points more of the valence edge, in one made the lowest empty state another band's, and moved the d states' centre up by up to 0.4 eV and the anion's p down by up to 0.6 in the five where those were compared, while another choice of orbitals often changes a share by 10 to 60% of itself."}, "notes": ["Our DFT code projects the states on free atoms' orbitals, made orthogonal by Löwdin's method, and our own script averages over energy, so counts and shares are approximate.", "A shell's centre is the mean energy of the middle 80% of its filled states, over all its element's atoms, and its marks are the means around their 10% and 90% points. Its count includes its share of the bonds, so a formally empty shell has one too.", "What a shell has below the lowest energy that is counted, as in the 2s bands of N, O and F, is left out, so its count can be short.", "Energies are from the valence-band top, and states are counted down to −12 eV. A shell may have gaps between its marks, so its centre is a mean and needn't be a level. Weight in a distant band can pull a mark far out, and the centre too.", "The U lowers the filled states of the shell that it acts on and raises the empty ones, so these figures depend on its size.", "The shares of the highest filled and the lowest empty state are means over any states that are degenerate with them. Those within 0.3 eV can differ, since a flatter band nearby can outweigh that state.", "The rest of the states lies in shells that aren't named, such as most elements' outer s, or in no orbital, as between the atoms. Most metals' empty p shells aren't projected on, so their neighbours' counts and shares take in part of that weight.", "The remaining notes are on the crystal's structure and ground state.", "In our tests on ten oxides and oxychlorides of divalent Cu, the gap in r²SCAN with a U missed measured ones by 0.4 eV on average, and was from 1.0 too narrow to 0.4 too wide.", "r²SCAN+U can choose the wrong magnetic order, or give one to a crystal that really has none."], "caution": "The crystal's structure or ground state is in some doubt; see the notes after the results.", "structure": {"cell": {"a": 5.092, "b": 13.436, "c": 9.953, "beta": 117.87}, "sites": [["Na", "4e", 0.0801, 0.2087, 0.3472], ["Na", "4e", 0.4133, 0.1118, 0.1316], ["Cu", "4e", 0.446, 0.1584, 0.7429], ["P", "4e", 0.0213, 0.5365, 0.7268], ["P", "4e", 0.2286, 0.6802, 0.9564], ["O", "4e", 0.0853, 0.5679, 0.2876], ["O", "4e", 0.0782, 0.2241, 0.5851], ["O", "4e", 0.1742, 0.5646, 0.9079], ["O", "4e", 0.2277, 0.1148, 0.8513], ["O", "4e", 0.2626, 0.5512, 0.6775], ["O", "4e", 0.3555, 0.7261, 0.858], ["O", "4e", 0.4363, 0.6865, 0.1239]], "relaxed_in": "r²SCAN+U (U = 3 eV on Cu)", "starting_structure": "a measured one from the Crystallography Open Database"}, "values": {"filled_shells": {"Cu 3d": {"electrons_per_atom": 9.2, "centre_eV": -3.06, "lower_mark_eV": -5.4, "upper_mark_eV": -1.2}, "P 3p": {"electrons_per_atom": 1.1, "centre_eV": -5.11, "lower_mark_eV": -8.2, "upper_mark_eV": -2.1}, "O 2p": {"electrons_per_atom": 5.1, "centre_eV": -2.8, "lower_mark_eV": -6.4, "upper_mark_eV": -0.6}}, "shares_within_0.3_eV_of_the_valence_band_top_percent": {"O 2p": 85, "Cu 3d": 13, "the rest": 2}, "shares_within_0.3_eV_of_the_conduction_band_bottom_percent": {"Cu 3d": 69, "O 2p": 25, "P 3p": 1, "the rest": 5}, "shares_of_the_highest_filled_state_percent": {"O 2p": 88, "Cu 3d": 10, "the rest": 2}, "shares_of_the_lowest_empty_state_percent": {"Cu 3d": 69, "O 2p": 23, "P 3p": 2, "the rest": 6}, "other_spins_edge_below_the_valence_band_top_eV": 0.21, "other_spins_edge_above_the_conduction_band_bottom_eV": 2.81, "top_and_bottom_have_opposite_spins": true}, "ground_state": {"method": "r²SCAN+U", "program": "our DFT code", "energy_above_hull_meV_per_atom": 0, "magnetic_order": "ferromagnetic", "kind_of_order_is_decided_in_this_method": false}, "notes_on_the_results": {"notes": ["The remaining notes are on the crystal's structure and ground state.", "The magnetic order is undecided, since the lowest states are too close to rank with confidence.", "The gap depends on the order: in r²SCAN+U and on the same k-points, another state, with opposed spins and no net moment, has a gap that is 0.13 eV wider.", "The electrons with a U may settle in several states, and this is the lowest that a search found in this cell."]}, "run_times": {"this_property": ["Our DFT code, r²SCAN+U single point with density of states (48 atoms, 45 k-points, 385-point k-mesh for the density of states, spin-polarised): 4.7 min on 16 vCPUs (AMD EPYC)."]}}